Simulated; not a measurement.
{"layers_of": "CN", "formula": "CN", "series": "Only the coverage changes.", "face": "Mo(321)", "about": "Part of a network of reactions for the thermal atomic layer deposition of Mo on itself. The slab was cut from the crystal at rev-vdW-DF2's lattice (a = 3.149 Å), and is 8.2 Å thick, with its lowest 45% of atoms held. It has narrow (110) terraces, between close-packed steps. In rev-vdW-DF2's tests of this slab with Cl, CO and an adatom, a finer k-mesh than the energies' moved an energy of adsorption by up to 0.02 eV (0.9%), a wider cell (where the site was the same) by 0.010 eV (0.5%), and more held layers by 0.007 eV (0.4%), where the percentages are of those energies' mean size.", "method": "Plane-wave PAW DFT in our DFT code. rev-vdW-DF2 made the structures and vibrations, from starts that learned potentials proposed, and r²SCAN+rVV10, optB88-vdW and RPBE are single points on those structures. optB88-vdW is close kin to rev-vdW-DF2, so their agreement shows little. RPBE has no dispersion, so it binds large fragments too weakly, to the slab and to each other. A star marks what is adsorbed. Energies are electronic, with no zero-point energy unless they say so. PET-MAD ran with D3 dispersion. The slab is Mo66, with its lowest 30 atoms held, in a cell of 1.11 nm² by 25 Å, with a dipole correction. Its k-mesh is 2×2 shifted for structures and 3×3 for energies, which are extrapolated from a Gaussian smearing of 0.2 eV. Each energy had a search for lower electronic states. rev-vdW-DF2's also tested for a magnet, and the other methods have spin only where it found one. Each layer is the lowest that was found with every copy whole and touching the slab, and with no atom of the slab over about 1.8 Å from its site. It has to repeat with the cell, so an order that doesn't fit is missed. Copies may not come within bonding distance, of about 1.25 single bonds, except by metal, Si or B atoms, or as bare P. Nothing here tests a layer against breaking up, or against a compound of the film.", "known_errors": ["Against 9 binding energies of H, O and small molecules on Ru, Rh and Ir, derived from measurements, the mean absolute error was 0.33 eV (29% of the mean size) in rev-vdW-DF2, 0.49 (43%) in r²SCAN+rVV10, 0.33 (29%) in optB88-vdW and 0.29 (25%) in RPBE. In rev-vdW-DF2, all of them were too strong. RPBE's error is mostly that of NH₃ and two alkanes, which it binds too weakly or not at all. In rev-vdW-DF2, 7 differences between them of over 0.2 eV (0.61 on average) were 25% off, and 100% had the right sign. So rev-vdW-DF2 missed our pass mark (0.2 eV and 25%, with differences under 50% off and 85% right in sign). Trends between faces are barely tested. No measured case had a halogen, a precursor or a large ligand, or was on Mo or a compound.", "Against the 7 densest layers seen in vacuum on Ru and Rh, the mean absolute error was 0.10 of a layer (17% of the mean size) in rev-vdW-DF2, 0.14 (23%) in r²SCAN+rVV10, 0.10 (17%) in optB88-vdW and 0.08 (14%) in RPBE. Ours end where one more molecule binds by under 30 kT, partly at assumed temperatures, and Cl's and Br's were 56% and 31% too dense in rev-vdW-DF2, though slow sticking may limit the measured ones. Against 2 measured falls of binding with coverage on Ru, the mean absolute error was 0.18 eV (41% of the mean size) in rev-vdW-DF2, 0.15 (34%) in r²SCAN+rVV10, 0.18 (40%) in optB88-vdW and 0.07 (16%) in RPBE. So rev-vdW-DF2 met our pass mark (20% in the layers, and 0.2 eV and 50% in the falls). No measured case was of a large ligand, or on Mo or a compound.", "For 42 random fragments and faces, a search twice as long from another seed differed by 0.010 eV a copy on average over 216 counts (4% of their mean change with coverage), and 0.24 at worst, where no atom of the slab had moved by over 0.8 Å. Where one had, it was 0.037 eV a copy on average over 69 counts (11% of their mean change with coverage), and 0.23 at worst.", "In 54 random cases with no spin in the narrower cells, VASP's r²SCAN+rVV10 gave the changes in a copy's mean energy with coverage within 0.011 eV of this program's on average (2.4% of their mean size), and 0.05 eV at worst."], "search": "At each count the learned potential PET-MAD began 80 to 128 relaxations, of ordered and random arrangements and of changes to the lowest. Another learned potential also ranked the lowest, with short anneals. DFT relaxed up to 4 of each count, and a lower one may exist.", "reaction": "CH4(g) + NH3(g) → CN* + 3.5 H2(g)", "how_to_read": "A further copy's energy is the mean for those added since the row before. Structures have z from the clean slab's highest atom. Only the last listed copy vibrates, with everything else still, and it needn't be a typical one.", "clean_face_in_rev-vdW-DF2": {"sides_Å": [[9.96, 0.0], [-1.99, 11.18]], "repeats_of_its_smallest_cell": 6, "work_function_eV": 4.45, "highest_atoms_Å": "Mo 5.02 -0.02 -2.32; Mo 5.02 9.29 -2.31; Mo 3.02 1.84 -2.32; Mo 7.01 7.43 -2.32; Mo -0.96 5.56 -2.31; Mo 1.03 3.70 -2.32; Mo 6.00 2.38 -1.45; Mo 7.99 0.52 -1.45; Mo 4.01 4.24 -1.45; Mo 7.99 9.83 -1.45; Mo 0.03 7.97 -1.45; Mo 2.02 6.10 -1.45; Mo 0.97 10.40 -0.74; Mo 2.96 8.54 -0.74; Mo 0.97 1.08 -0.74; Mo 4.95 6.67 -0.74; Mo 6.94 4.81 -0.74; Mo 8.93 2.95 -0.74; Mo 3.97 10.88 0.00; Mo 5.96 9.02 0.00; Mo 3.96 1.57 0.00; Mo 7.95 7.16 0.00; Mo -0.02 5.30 0.00; Mo 1.97 3.43 0.00"}, "layers": [{"copies": 1, "per_nm²": 0.9, "each_further_copy_eV": {"rev-vdW-DF2": 0.36, "r²SCAN+rVV10": 0.47, "optB88-vdW": 0.38, "RPBE": 1.09, "range": "0.73 eV, 127% of their mean size (0.11 eV without RPBE)", "signs": "agree"}, "in_rev-vdW-DF2": {"copies_by_their_bonds": {"C to 4 Mo; N to 3 Mo": 1}, "bonds_to_the_slab_Å": {"C–Mo": "2.06 to 2.65", "N–Mo": "2.13 to 2.27"}, "mean_bader_charge_e": -1.45, "work_function_eV": 4.54, "largest_move_of_a_slab_atom_Å": 0.17, "the_last_copy's_wavenumbers_cm-1": "151 337 386 422 497 1240", "structure_Å": "C 7.17 2.11 0.32; N 5.94 1.75 0.66"}}, {"copies": 3, "per_nm²": 2.7, "each_further_copy_eV": {"rev-vdW-DF2": 0.32, "r²SCAN+rVV10": 0.4, "optB88-vdW": 0.34, "RPBE": 1.04, "range": "0.72 eV, 137% of their mean size (0.08 eV without RPBE)", "signs": "agree"}, "mean_of_all_copies_eV": {"rev-vdW-DF2": 0.33, "r²SCAN+rVV10": 0.42, "optB88-vdW": 0.35, "RPBE": 1.06}, "in_rev-vdW-DF2": {"copies_by_their_bonds": {"C to 3 Mo; N to 3 Mo": 3}, "bonds_to_the_slab_Å": {"C–Mo": "2.06 to 2.66", "N–Mo": "2.15 to 2.26"}, "to_the_nearest_other_copy_Å": "5.04", "mean_bader_charge_e": -1.45, "work_function_eV": 4.72, "largest_move_of_a_slab_atom_Å": 0.15, "the_last_copy's_wavenumbers_cm-1": "187 337 371 415 500 1228", "structure_Å": "C -0.79 9.69 0.33; N -1.98 9.23 0.67; C 7.17 2.24 0.33; N 5.98 1.78 0.68; C 3.19 5.96 0.33; N 2.00 5.51 0.67"}}, {"copies": 6, "per_nm²": 5.4, "each_further_copy_eV": {"rev-vdW-DF2": 0.31, "r²SCAN+rVV10": 0.58, "optB88-vdW": 0.39, "RPBE": 1.23, "range": "0.92 eV, 147% of their mean size (0.27 eV without RPBE)", "signs": "agree"}, "mean_of_all_copies_eV": {"rev-vdW-DF2": 0.32, "r²SCAN+rVV10": 0.5, "optB88-vdW": 0.37, "RPBE": 1.14}, "in_rev-vdW-DF2": {"copies_by_their_bonds": {"C to 3 Mo; N to 3 Mo": 6}, "bonds_to_the_slab_Å": {"C–Mo": "2.12 to 2.18", "N–Mo": "2.11 to 2.17"}, "to_the_nearest_other_copy_Å": "2.73", "mean_bader_charge_e": -1.35, "work_function_eV": 4.91, "largest_move_of_a_slab_atom_Å": 0.25, "the_last_copy's_wavenumbers_cm-1": "375 404 460 518 573 1157", "structure_Å": "C 2.88 6.64 0.37; N 1.96 5.70 0.59; C 4.87 4.77 0.37; N 3.95 3.84 0.59; C 6.86 2.91 0.37; N 5.94 1.98 0.59; C 8.86 1.05 0.37; N 7.93 0.12 0.59; C -1.10 10.36 0.37; N -2.02 9.43 0.59; C 0.89 8.50 0.37; N -0.03 7.57 0.59"}}, {"copies": 7, "per_nm²": 6.3, "each_further_copy_eV": {"rev-vdW-DF2": 1.48, "r²SCAN+rVV10": 1.65, "optB88-vdW": 1.34, "RPBE": 1.9, "range": "0.56 eV, 35% of their mean size (0.31 eV without RPBE)", "signs": "agree"}, "mean_of_all_copies_eV": {"rev-vdW-DF2": 0.49, "r²SCAN+rVV10": 0.67, "optB88-vdW": 0.51, "RPBE": 1.25}, "in_rev-vdW-DF2": {"copies_by_their_bonds": {"C to 3 Mo; N to 3 Mo": 6, "C to 3 Mo; N to 2 Mo": 1}, "bonds_to_the_slab_Å": {"C–Mo": "2.03 to 2.31", "N–Mo": "2.05 to 2.33"}, "to_the_nearest_other_copy_Å": "2.72 to 2.94", "mean_bader_charge_e": -1.32, "work_function_eV": 5.19, "largest_move_of_a_slab_atom_Å": 0.38, "the_last_copy_is_bonded": "C to 3 Mo; N to 2 Mo", "the_last_copy's_wavenumbers_cm-1": "197 281 383 403 499 1588", "structure_Å": "C 8.74 10.42 0.42; N 7.88 9.44 0.64; C 6.95 2.84 0.31; N 5.99 1.96 0.58; C 4.93 4.77 0.33; N 3.97 3.84 0.54; C 0.84 8.54 0.39; N -0.06 7.58 0.62; C 2.94 6.64 0.37; N 2.01 5.72 0.59; C -0.02 3.67 1.14; N 0.32 2.43 0.97; C 3.81 9.25 1.26; N 4.68 9.87 1.91"}}, {"copies": 9, "per_nm²": 8.1, "each_further_copy_eV": {"rev-vdW-DF2": 1.63, "r²SCAN+rVV10": 1.88, "optB88-vdW": 1.68, "RPBE": 2.56, "range": "0.93 eV, 48% of their mean size (0.25 eV without RPBE)", "signs": "agree"}, "mean_of_all_copies_eV": {"rev-vdW-DF2": 0.74, "r²SCAN+rVV10": 0.93, "optB88-vdW": 0.77, "RPBE": 1.54}, "in_rev-vdW-DF2": {"copies_by_their_bonds": {"C to 3 Mo; N to 3 Mo": 8, "C to 3 Mo; N to 2 Mo": 1}, "bonds_to_the_slab_Å": {"C–Mo": "2.03 to 2.38", "N–Mo": "2.00 to 2.42"}, "to_the_nearest_other_copy_Å": "2.47 to 2.77", "mean_bader_charge_e": -1.28, "work_function_eV": 5.24, "largest_move_of_a_slab_atom_Å": 0.41, "the_last_copy_is_bonded": "C to 3 Mo; N to 2 Mo", "the_last_copy's_wavenumbers_cm-1": "231 241 361 391 502 1626", "structure_Å": "C 2.90 6.69 0.31; N 1.96 5.76 0.57; C 8.81 1.08 0.38; N 7.88 0.15 0.58; C 0.86 8.58 0.36; N -0.03 7.64 0.61; C -1.24 10.35 0.29; N -2.13 9.42 0.58; C 4.88 4.86 0.35; N 3.97 3.94 0.58; C 6.76 2.91 0.25; N 5.86 1.97 0.54; C 7.95 5.60 1.23; N 8.49 4.43 1.14; C 1.95 1.91 1.25; N 2.47 0.74 1.14; C 4.20 9.19 1.35; N 3.08 9.59 1.68"}}, {"copies": 10, "per_nm²": 9.0, "each_further_copy_eV": {"rev-vdW-DF2": 2.15, "r²SCAN+rVV10": 2.46, "optB88-vdW": 2.05, "RPBE": 2.7, "range": "0.65 eV, 28% of their mean size (0.41 eV without RPBE)", "signs": "agree"}, "mean_of_all_copies_eV": {"rev-vdW-DF2": 0.88, "r²SCAN+rVV10": 1.09, "optB88-vdW": 0.9, "RPBE": 1.66}, "in_rev-vdW-DF2": {"copies_by_their_bonds": {"C to 3 Mo; N to 3 Mo": 7, "C to 3 Mo; N to 2 Mo": 2, "C to 4 Mo; N to 2 Mo": 1}, "bonds_to_the_slab_Å": {"C–Mo": "2.04 to 2.56", "N–Mo": "2.00 to 2.51"}, "to_the_nearest_other_copy_Å": "2.47 to 2.73", "mean_bader_charge_e": -1.22, "work_function_eV": 5.65, "largest_move_of_a_slab_atom_Å": 0.52, "the_last_copy_is_bonded": "C to 3 Mo; N to 3 Mo", "the_last_copy's_wavenumbers_cm-1": "427 461 513 566 626 1248", "structure_Å": "C 4.90 4.82 0.29; N 4.01 3.90 0.57; C 3.64 9.30 1.31; N 4.35 9.86 2.14; C 5.76 7.24 1.32; N 6.51 7.66 2.19; C 8.03 5.21 0.94; N 8.82 4.31 1.44; C 2.00 1.89 1.23; N 2.52 0.71 1.11; C 6.82 2.94 0.27; N 5.91 2.02 0.54; C -1.22 10.35 0.27; N -2.09 9.41 0.61; C 8.87 1.14 0.37; N 7.95 0.20 0.57; C -0.01 7.64 0.62; N 0.88 8.59 0.38; C 2.94 6.70 0.34; N 2.03 5.76 0.61"}}, {"copies": 11, "per_nm²": 9.9, "each_further_copy_eV": {"rev-vdW-DF2": 2.62, "r²SCAN+rVV10": 2.85, "optB88-vdW": 2.57, "RPBE": 3.31, "range": "0.74 eV, 26% of their mean size (0.28 eV without RPBE)", "signs": "agree"}, "mean_of_all_copies_eV": {"rev-vdW-DF2": 1.04, "r²SCAN+rVV10": 1.25, "optB88-vdW": 1.05, "RPBE": 1.81}, "in_rev-vdW-DF2": {"copies_by_their_bonds": {"C to 3 Mo; N to 3 Mo": 7, "C to 3 Mo; N to 2 Mo": 4}, "bonds_to_the_slab_Å": {"C–Mo": "2.04 to 2.40", "N–Mo": "2.02 to 2.47"}, "to_the_nearest_other_copy_Å": "2.48 to 2.73", "mean_bader_charge_e": -1.14, "work_function_eV": 5.93, "largest_move_of_a_slab_atom_Å": 0.51, "the_last_copy_is_bonded": "C to 3 Mo; N to 2 Mo", "the_last_copy's_wavenumbers_cm-1": "213 257 361 396 486 1719", "structure_Å": "C 8.84 1.10 0.35; N 7.90 0.19 0.62; C -1.11 10.39 0.34; N -2.04 9.48 0.62; C 4.93 4.78 0.31; N 3.98 3.91 0.58; C 2.92 6.65 0.28; N 1.97 5.75 0.53; C 8.06 5.50 1.22; N 8.61 4.35 1.11; C 6.79 2.91 0.26; N 5.87 2.03 0.61; C 0.90 8.52 0.32; N -0.01 7.62 0.61; C 3.72 9.12 1.25; N 4.41 9.71 2.09; C 5.75 7.26 1.27; N 6.45 7.79 2.13; C 3.68 -0.16 1.28; N 4.36 0.43 2.11; C 1.61 1.86 1.27; N 2.29 2.47 2.09"}}, {"copies": 12, "per_nm²": 10.8, "each_further_copy_eV": {"rev-vdW-DF2": 2.81, "r²SCAN+rVV10": 3.05, "optB88-vdW": 2.76, "RPBE": 3.51, "range": "0.75 eV, 25% of their mean size (0.29 eV without RPBE)", "signs": "agree"}, "mean_of_all_copies_eV": {"rev-vdW-DF2": 1.19, "r²SCAN+rVV10": 1.4, "optB88-vdW": 1.19, "RPBE": 1.95}, "in_rev-vdW-DF2": {"copies_by_their_bonds": {"C to 3 Mo; N to 2 Mo": 6, "C to 3 Mo; N to 3 Mo": 6}, "bonds_to_the_slab_Å": {"C–Mo": "2.04 to 2.34", "N–Mo": "2.05 to 2.35"}, "to_the_nearest_other_copy_Å": "2.66 to 2.71", "mean_bader_charge_e": -1.08, "work_function_eV": 6.26, "largest_move_of_a_slab_atom_Å": 0.45, "the_last_copy_is_bonded": "C to 3 Mo; N to 2 Mo", "the_last_copy's_wavenumbers_cm-1": "271 331 372 420 495 1696", "structure_Å": "C 3.77 -0.22 1.24; N 4.44 0.37 2.06; C 8.90 1.04 0.30; N 7.95 0.16 0.59; C 2.91 6.64 0.31; N 1.98 5.75 0.61; C 0.94 8.49 0.30; N -0.01 7.61 0.59; C 6.91 2.90 0.31; N 5.96 2.03 0.60; C -1.06 10.35 0.30; N -2.00 9.47 0.59; C 3.97 3.88 0.58; N 4.91 4.77 0.30; C 7.75 5.39 1.24; N 8.44 5.99 2.07; C 1.78 1.66 1.23; N 2.44 2.23 2.09; C -0.24 3.52 1.24; N 0.45 4.11 2.06; C 3.77 9.11 1.23; N 4.45 9.70 2.06; C 5.77 7.25 1.23; N 6.44 7.85 2.06"}}, {"copies": 13, "per_nm²": 11.7, "mean_of_all_copies_eV": {"rev-vdW-DF2": 1.41, "r²SCAN+rVV10": 1.63, "optB88-vdW": 1.4, "RPBE": 2.14}, "in_rev-vdW-DF2": {"copies_by_their_bonds": {"C to 3 Mo; N to 3 Mo": 6, "C to 3 Mo; N to 2 Mo": 6, "C to 1 Mo": 1}, "bonds_to_the_slab_Å": {"C–Mo": "2.02 to 2.42", "N–Mo": "2.02 to 2.38"}, "to_the_nearest_other_copy_Å": "2.33 to 2.68", "mean_bader_charge_e": -1.01, "work_function_eV": 7.0, "largest_move_of_a_slab_atom_Å": 0.85, "the_last_copy_is_bonded": "C to 1 Mo", "the_last_copy's_wavenumbers_cm-1": "88 99 351 353 374 2125", "structure_Å": "C 5.96 2.10 0.63; N 6.89 2.96 0.30; C 2.93 6.64 0.29; N 1.99 5.77 0.58; C 1.75 1.69 1.24; N 2.44 2.28 2.06; C 5.79 7.22 1.23; N 6.47 7.80 2.06; C 7.77 5.39 1.21; N 8.45 5.99 2.04; C 3.65 -0.24 1.23; N 4.24 0.29 2.15; C -0.20 3.55 1.25; N 0.48 4.16 2.07; C 3.73 9.03 1.29; N 4.41 9.50 2.19; C 8.02 0.18 0.60; N 8.95 1.06 0.31; C 0.93 8.50 0.29; N -0.01 7.62 0.58; C -1.07 10.35 0.29; N -2.02 9.48 0.59; C 4.90 4.79 0.29; N 3.98 3.89 0.59; C 6.81 1.00 2.49; N 7.31 1.58 3.38"}}, {"copies": 14, "per_nm²": 12.6, "mean_of_all_copies_eV": {"rev-vdW-DF2": 1.6, "r²SCAN+rVV10": 1.85, "optB88-vdW": 1.58, "RPBE": 2.32}, "in_rev-vdW-DF2": {"copies_by_their_bonds": {"C to 3 Mo; N to 3 Mo": 6, "C to 3 Mo; N to 2 Mo": 5, "C to 1 Mo": 2, "C to 3 Mo; N to 1 Mo": 1}, "bonds_to_the_slab_Å": {"C–Mo": "2.02 to 2.45", "N–Mo": "2.01 to 2.56"}, "to_the_nearest_other_copy_Å": "2.28 to 2.67", "mean_bader_charge_e": -0.95, "work_function_eV": 7.67, "largest_move_of_a_slab_atom_Å": 0.96, "the_last_copy_is_bonded": "C to 3 Mo; N to 1 Mo", "the_last_copy's_wavenumbers_cm-1": "194 218 323 345 427 1879", "structure_Å": "C -0.19 3.56 1.24; N 0.50 4.15 2.06; C 4.92 4.81 0.27; N 3.99 3.92 0.57; C -1.04 10.37 0.31; N -1.96 9.47 0.61; C 8.01 0.27 0.66; N 8.93 1.13 0.33; C 2.95 6.66 0.27; N 2.01 5.79 0.58; C 6.75 10.27 2.64; N 7.31 10.78 3.53; C 5.94 2.08 0.57; N 6.89 2.95 0.28; C 6.25 0.96 2.53; N 6.33 1.57 3.53; C 0.92 8.51 0.25; N -0.01 7.62 0.57; C 7.79 5.38 1.20; N 8.48 5.96 2.03; C 3.59 9.04 1.25; N 4.19 9.45 2.22; C 5.76 7.18 1.28; N 6.45 7.62 2.19; C 1.78 1.69 1.24; N 2.51 2.27 2.05; C 3.86 0.01 1.40; N 3.14 -0.72 2.03"}}], "denser_layers": "The search stopped once further copies bound over 3.5 eV more weakly than a lone one on PET-MAD. Beyond 12 in the cell further copies bind over 3.5 eV more weakly than a lone one in rev-vdW-DF2, so those rows are forced packings. A real layer may saturate well before that, or take up more by rebuilding the face further.", "whether_the_methods_agree_on_further_copies": {"margin_eV": 0.05, "on_each_member's_sign": {"agree": 8, "disagree": 0}, "on_each_pair's_order": {"agree": 25, "disagree": 0, "too_close_to_tell": 3}}, "doubts": ["Some of these results are doubtful; see the notes after them."], "notes_on_the_results": {"doubts": ["With 13, 14 in the cell, atoms of the slab move by up to 1.0 Å, which the listed structures don't show. So those energies include a lifting of atoms or a rebuilding of the face, which wasn't searched for itself. They can lie several eV a cell above the lowest, so no further copy's energy is listed between such a row and the next."]}, "run_times": ["a search for a fragment's layers with the learned potential PET-MAD (94 atoms): 2,442 s on 16 vCPUs (AMD EPYC).", "anneals by molecular dynamics, and relaxations with a learned potential, and not DFT, 10 runs (68 to 94 atoms): 92 to 136 s each on one shared H100.", "relaxations with a learned potential, and not DFT, 10 runs (68 to 94 atoms): 1 to 2 s each on one shared H100.", "rev-vdW-DF2 relaxation of a slab in our DFT code, 41 runs (66 to 94 atoms): 29 to 260 s each on 16 vCPUs (AMD EPYC, Intel Xeon).", "rev-vdW-DF2 single point on a slab in our DFT code, with a search for lower electronic states, 12 runs (66 to 94 atoms): 16 to 588 s each on 16 vCPUs (AMD EPYC).", "r²SCAN+rVV10 single point on a slab in our DFT code, with a search for lower electronic states, 11 runs (66 to 94 atoms): 117 to 307 s each on 16 vCPUs (AMD EPYC, Intel Xeon).", "optB88-vdW single point on a slab in our DFT code, with a search for lower electronic states, 11 runs (66 to 94 atoms): 36 to 166 s each on 16 vCPUs (AMD EPYC, Intel Xeon).", "RPBE single point on a slab in our DFT code, with a search for lower electronic states, 11 runs (66 to 94 atoms): 34 to 80 s each on 16 vCPUs (AMD EPYC).", "rev-vdW-DF2 force constants of an adsorbate by finite differences in our DFT code, 10 runs (68 to 94 atoms): 239 to 451 s each on 16 vCPUs (AMD EPYC)."]}